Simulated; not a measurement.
{"formula": "NaTi2SbO6", "space_group": "P4mm", "property": "effective masses", "method": {"name": "r²SCAN without spin–orbit coupling or phonons, as the bare bands' conductivity masses, averaged over each edge's carriers at 300 K", "program": "The DFT code and BoltzTraP2 26.3.1", "known_error": "In our tests against HSE06 with spin–orbit coupling, r²SCAN's mean masses were 8% off for the electrons of 12 semiconductors and 13% off for the holes of nine, which were mostly too light."}, "notes": ["A carrier's mass is the harmonic mean over directions.", "The distance to the next band is the least at one k-point, among the states within 0.1 eV of the edge.", "Values are capped at 50 mₑ. A heavier mass is only rough, and the interpolation's noise can make it far too light.", "The remaining notes are on the crystal's structure and ground state.", "The gap in r²SCAN is typically 20 to 30% too narrow, by our tests."], "values": {"electron_mass_mₑ": 1.4, "electron_masses_by_direction_mₑ": {"in the ab plane": 0.95, "along c": "over 50"}, "electron_density_of_states_mass_mₑ": 3.8, "effective_density_of_conduction_states_at_300_K_per_cm3": 1.9e+20, "conduction_bottom_at": "Γ", "distance_to_the_next_conduction_band_eV": 0.57, "hole_mass_mₑ": 0.65, "hole_masses_by_direction_mₑ": {"in the ab plane": 0.52, "along c": 1.2}, "hole_density_of_states_mass_mₑ": 0.67, "effective_density_of_valence_states_at_300_K_per_cm3": 1.4e+19, "valence_top_at": "M", "distance_to_the_next_valence_band_eV": 2.08}, "structure": {"cell": {"a": 5.346, "c": 4.468}, "sites": [["Na", "1a", 0, 0, 0], ["Ti", "2c", 0.5, 0, 0.4485], ["Sb", "1b", 0.5, 0.5, 0.0743], ["O", "2c", 0.5, 0, 0.83], ["O", "4d", 0.2602, 0.2602, 0.3252]], "relaxed_in": "r²SCAN", "starting_structure": "a calculated one, made by putting other elements into a structure from the Materials Project or the Crystallography Open Database and relaxing it with the learned potential PET-OMat"}, "ground_state": {"method": "r²SCAN", "program": "dft", "energy_above_hull_meV_per_atom": 43, "magnetic_order": "none"}, "notes_on_the_results": {"notes": ["Electrons, whose edge lies at Γ: 0.95 mₑ in the ab plane and 1500 along c, with a harmonic mean of 1.43. Their density-of-states mass, with all bands and valleys, is 3.85 mₑ. At the edge's own wavevector, the next band lies 0.67 eV higher. Among the states within 0.1 eV of the edge, that vertical distance falls to about 0.57 eV."]}, "run_times": {"this_property": ["r²SCAN single point with band energies, 3 runs (10 atoms, 72 k-points): from 8 s (bands at 3 k-points) to 23 s (bands at 147 k-points) on 4 vCPUs (Intel Xeon), summing to 42 s.", "r²SCAN single point with band energies, 3 runs (10 atoms, 72 k-points): from 8 s (bands at 214 k-points) to 17 s (bands at 320 k-points) on 16 vCPUs (Intel Xeon), summing to 40 s.", "BoltzTraP2, band interpolation and Boltzmann transport (10 atoms, 2 bands, 378 irreducible k-points): 9 s on 4 vCPUs (AMD EPYC).", "Together these used 14 vCPU-minutes."]}}